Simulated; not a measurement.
{"formula": "Ag3ZrBr8", "space_group": "R-3m", "property": "band gap", "method": {"name": "HSE06, without phonons or spin–orbit coupling", "program": "dft", "known_error": "In our tests HSE06 and r²SCAN disagreed on which magnets are half-metals, as on Co₂MnSi and Co₂FeSi, and we have no test of one spin's gap against measurement."}, "notes": ["HSE06 exaggerates a metal's splitting of the spins, and can make a half-metal of one that really has no such gap, or no moments.", "The calculation keeps the crystal's symmetry, so it could miss a gap that needs orbitals or charges to order, or atoms to pair.", "The remaining notes are on the crystal's structure and ground state.", "Without a U, r²SCAN+rVV10 can turn an insulating oxide or halide with moments into a metal.", "r²SCAN+rVV10 can give a metal moments that are too large, or that the real one lacks, and can choose the wrong order."], "caution": "The crystal's structure or ground state is in some doubt; see the notes after the results.", "values": {"band_gap_eV": 0.0, "gap_of_one_spin_eV": 2.99, "sizes_of_the_largest_moments_within_atomic_spheres_μB": {"Br": 0.17, "Ag": 0.11}}, "structure": {"cell": {"a": 8.055, "c": 18.185}, "sites": [["Ag", "9d", 0.5, 0, 0.5], ["Zr", "3b", 0, 0, 0.5], ["Br", "6c", 0, 0, 0.2377], ["Br", "18h", 0.1516, 0.8484, 0.5873]], "relaxed_in": "r²SCAN+rVV10", "starting_structure": "a calculated one from the Alexandria database"}, "ground_state": {"method": "r²SCAN+rVV10", "program": "dft", "energy_above_hull_meV_per_atom": 27, "band_gap_eV": 0.0, "magnetic_order": "ferromagnetic", "kind_of_order_is_decided_in_this_method": false}, "notes_on_the_results": {"notes": ["It is a half-metal in HSE06: the majority spin has a gap of 2.99 eV, with the Fermi level about 0.3 eV above the gap's lower edge.", "In r²SCAN+rVV10 it is a half-metal too.", "The remaining notes are on the crystal's structure and ground state.", "The magnetic order is undecided, since a rougher run with opposed spins, which are slight within the atomic spheres, ended near or below parallel spins and wasn't followed up.", "The ground state's Fermi level lies about 0.2 eV below a gap of about 1.9 eV, with 1 hole between them for every 12 atoms."]}, "run_times": {"this_property": ["HSE06 single point with band energies (12 atoms, 50 k-points, bands at 7 k-points, spin-polarised): 49 s on 16 vCPUs (AMD EPYC).", "PBEsol+U single point (12 atoms, 2×2×2 k-mesh, spin-polarised): 6 s on 4 vCPUs (Intel Xeon).", "HSE06 single point (12 atoms, 50 k-points, spin-polarised): 56 s on 16 vCPUs (Intel Xeon).", "Together these used 28 vCPU-minutes."]}}